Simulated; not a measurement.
{"formula": "Ca5MgGa4", "space_group": "P4/mmm", "property": "electric field gradients and quadrupole couplings", "method": {"name": "r²SCAN", "program": "dft", "known_error": "In our tests on 74 crystals, 83 quadrupole couplings of various elements lay typically 10% from the measured ones, and within 25% four times in five, though small ones can be far off."}, "notes": ["The gradients are for atoms at rest. Vzz is the tensor's principal value of largest size. A coupling is the size of eQVzz/h, for the isotope's tabulated quadrupole moment Q (Stone, IAEA, INDC(NDS)-0833, 2021). A site's number counts its element's sites in the structure's order."], "caution": "Some of these results are doubtful; see the notes after them.", "values": {"sites": {"Ca1": {"Vzz_1e21_V_per_m2": 0.22, "asymmetry": 0.0, "isotope": "43Ca", "quadrupole_coupling_size_MHz": 0.219, "highest_NQR_line_MHz": 0.047}, "Ca2": {"Vzz_1e21_V_per_m2": null}, "Ca3": {"Vzz_1e21_V_per_m2": -0.03}, "Mg": {"Vzz_1e21_V_per_m2": 0.14, "asymmetry": 0.0, "isotope": "25Mg", "quadrupole_coupling_size_MHz": 0.656, "highest_NQR_line_MHz": 0.197}, "Ga1": {"Vzz_1e21_V_per_m2": 0.29, "asymmetry": 0.0, "Vzz_axis": "along c", "isotope": "69Ga", "quadrupole_coupling_size_MHz": 1.19, "highest_NQR_line_MHz": 0.596}, "Ga2": {"Vzz_1e21_V_per_m2": -1.4, "asymmetry": 0.0, "Vzz_axis": "along c", "isotope": "69Ga", "quadrupole_coupling_size_MHz": 5.79, "highest_NQR_line_MHz": 2.89}}}, "structure": {"cell": {"a": 3.668, "c": 19.007}, "sites": [["Ca", "1a", 0, 0, 0], ["Ca", "2g", 0, 0, 0.1909], ["Ca", "2g", 0, 0, 0.3801], ["Mg", "1d", 0.5, 0.5, 0.5], ["Ga", "2h", 0.5, 0.5, 0.0948], ["Ga", "2h", 0.5, 0.5, 0.2881]], "relaxed_in": "r²SCAN", "starting_structure": "a calculated one from the Alexandria database"}, "ground_state": {"method": "r²SCAN", "program": "dft", "energy_above_hull_meV_per_atom": 59, "magnetic_order": "none"}, "notes_on_the_results": {"notes": ["In 10²¹ V/m², Vzz comes out as −0.04 (asymmetry 0.00) at Ca2. That isn't given as a value, since it changes much with the k-points.", "At Ga1, a coarser mesh of k-points changes the gradient by 8%.", "By Löwdin's projections, Ga1's p orbital along the axis of Vzz holds 0.76 electrons, and the two across it 0.77 each on average; Ga2's p orbital along the axis of Vzz holds 0.91 electrons, and the two across it 0.77 each on average. These counts move charge from anions to cations, so they compare only between sites with like neighbours, and to about 0.03 electron. In our tests an imbalance of under 0.2 electron followed the gradient poorly.", "At Ca1, Ca3 and Mg, a coarser mesh of k-points may change the gradient by up to a quarter, or by 0.04 × 10²¹ V/m² where it is small.", "At Ca3 the asymmetry comes out as 0.00, and 43Ca's coupling and highest NQR line as 0.034 and 0.007 MHz. Only Vzz is given as a value, and it shows only that the gradient is near zero, since in a metal so small a one may be mostly the k-mesh's noise."]}, "run_times": {"this_property": ["r²SCAN single point with electric field gradients, 2 runs (10 atoms): 8 s (864 k-points) and 13 s (1,452 k-points) on 16 vCPUs (AMD EPYC).", "r²SCAN single point (10 atoms, 392 k-points): 45 s on 4 vCPUs (Intel Xeon).", "Together these used 8.6 vCPU-minutes."]}}